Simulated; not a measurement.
{"formula": "Mg3Ag4", "space_group": "I4/mmm", "property": "relaxed structure and formation energy", "method": {"name": "r²SCAN", "program": "dft", "known_error": "On alloys and other crystals with few anions or none in our tests, it missed measured formation enthalpies by 0.05 eV per atom and volumes by 1.5% on average. Its competing phases and elements may have used any of our builds. Put on one zero, their energies agreed within 0.13 meV per atom in nine of ten, but about one magnetic run in fifty ended in another state."}, "notes": ["A learned potential took the relaxation's first steps, and DFT finished it. No distortion of lower symmetry was looked for, except any that an order of spins or orbitals brings, so the crystal may be unstable against one.", "The hull is built from a list of measured and predicted phases of these elements, in the same method. Most of those were relaxed by a learned potential and then loosely by DFT, which in a few left the potential's cell as it was.", "In our tests the cohesive energies of 22 transition metals missed by 0.4 eV per atom on average, and a compound carries its elements' errors in proportion.", "The states at the Fermi level are averaged over about 0.1 eV.", "A label such as Mg1 counts that element's sites, in the structure's order.", "The formation energy is relative to hcp Mg and fcc Ag."], "values": {"formation_energy_eV_per_atom": -0.127, "energy_above_hull_meV_per_atom": 61, "cohesive_energy_eV_per_atom": 2.5, "band_gap_eV": 0.0, "states_at_fermi_level_per_eV_per_atom": 0.29, "unenhanced_sommerfeld_coefficient_mJ_per_K2_per_mol_of_atoms": 0.69, "density_g_per_cm3": 6.56, "volume_Å3_per_atom": 18.25, "magnetic_order": "none", "dimensions_of_bonding": 3, "is_polar": false, "nearest_neighbours_Å": {"Mg–Ag": 2.8}, "neighbours": {"Mg1": "10 Ag (8 at 2.85 and 2 at 3.11 Å)", "Mg2": "6 Ag (4 at 2.80, 1 at 3.02 and 1 at 3.40 Å) and 8 Mg (4 at 3.10 and 4 at 3.40 Å)", "Ag1": "6 Mg (4 at 2.80, 1 at 3.11 and 1 at 3.40 Å) and 4 Ag at 2.88 Å [4 more Ag at 3.40 Å]", "Ag2": "5 Mg (4 at 2.85 and 1 at 3.02 Å) and 5 Ag (4 at 2.88 and 1 at 3.06 Å)"}, "lowest_mixture_of_other_formulas": [{"formula": "MgAg", "space_group": "Pm-3m", "share_of_atoms": 0.714, "formation_energy_eV_per_atom": -0.211, "structure_is_from": "the Materials Project"}, {"formula": "MgAg3", "space_group": "Cmcm", "share_of_atoms": 0.286, "formation_energy_eV_per_atom": -0.13, "structure_is_by_analogy": true}], "energy_above_that_mixture_meV_per_atom": 61}, "structure": {"cell": {"a": 3.398, "c": 22.128}, "sites": [["Mg", "2a", 0, 0, 0], ["Mg", "4e", 0, 0, 0.2943], ["Ag", "4e", 0, 0, 0.1407], ["Ag", "4e", 0, 0, 0.4309]], "relaxed_in": "r²SCAN", "before_relaxation": {"source": "a calculated one from the Alexandria database", "space_group": "I4/mmm", "cell": {"a": 3.452, "c": 22.007}, "sites": [["Mg", "2a", 0, 0, 0], ["Mg", "4e", 0, 0, 0.294], ["Ag", "4e", 0, 0, 0.142], ["Ag", "4e", 0, 0, 0.4311]]}}, "notes_on_the_results": {"notes": ["Another structure of this formula, one from Alexandria in space group I4/mmm too but with its atoms arranged differently, lies 52 meV per atom below the crystal. That structure has a formation energy of −0.179 eV per atom and 17.9 Å³ per atom, and is listed with 7 atoms in its primitive cell. On its own mesh of k-points, that structure's gap is zero in r²SCAN.", "No lower state came from starting with parallel spins."]}, "run_times": {"relaxation_and_ground_state": ["The learned potential PET-MAD, first guess at the structure, which DFT may not use (7 atoms): 12 s on 4 vCPUs (AMD EPYC).", "r²SCAN single point, 5 runs (7 atoms): from 7 s (256 k-points, light settings) to 23 s (256 k-points, spin-polarised, light settings) on 4 vCPUs (Intel Xeon), summing to 63 s.", "r²SCAN relaxation (7 atoms, 288 k-points, 5 steps): 15 s on 4 vCPUs (Intel Xeon).", "r²SCAN relaxation (7 atoms, 675 k-points, 9 steps): 13 s on 16 vCPUs (Intel Xeon).", "r²SCAN single point with band energies (7 atoms, 400 k-points, bands at 157 k-points): 24 s on 4 vCPUs (Intel Xeon).", "Together these used 11 vCPU-minutes."]}}